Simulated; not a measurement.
{"formula": "BaSi2", "space_group": "Pnma", "property": "self-trapping of a carrier as a small polaron", "of": {"carrier": "electron"}, "method": {"name": "r²SCAN supercell at one k-point, searched from several distortions in PBEsol, with the carrier's self-interaction avoided by taking its energy from an orbital of the distorted, neutral cell and its forces from a run with a twentieth of it, and corrected for the cell's size", "program": "VASP 6.6.1, with our DFT code for the permittivities, and pydefect 0.10.1 for the correction", "known_error": "In 34 cases in oxides and halides, of which only three were free holes, it agreed with measurement on whether a carrier traps itself."}, "caution": "The crystal's structure or ground state is in some doubt; see the notes after the results.", "values": {"trapping_energy_eV": null}, "structure": {"cell": {"a": 9.019, "b": 6.762, "c": 11.604}, "sites": [["Ba", "4c", 0.0142, 0.25, 0.1922], ["Ba", "4c", 0.3418, 0.25, 0.9047], ["Si", "4c", 0.1981, 0.25, 0.4668], ["Si", "4c", 0.4141, 0.25, 0.5897], ["Si", "8d", 0.1948, 0.0733, 0.6446]], "relaxed_in": "r²SCAN", "starting_structure": "a measured one from the Crystallography Open Database"}, "ground_state": {"method": "r²SCAN", "program": "our DFT code", "energy_above_hull_meV_per_atom": 0, "magnetic_order": "none"}, "notes_on_the_results": {"notes": ["The supercell has 48 atoms, and its images lie 11.3 Å apart. In that cell, at one mean-value k-point, away from Γ, VASP relaxed three starting distortions with PBEsol, in which none gave a state that counts as trapped, and then the likeliest of them with r²SCAN. In r²SCAN, at that k-point, the undistorted cell's lowest empty orbital is 66% on Ba and 34% on Si, counting only what lies within spheres about the atoms, which would miss much of it if it is s-like. The electron's level is the energy of the lowest empty orbital of the distorted, neutral cell.", "Self-trapping energy: not settled, since the electron keeps mostly to one part of the cell, but no two atoms hold a fifth of its orbital, which is the least that counts as localised here.", "No starting structure that finished left the electron localised.", "The remaining notes are on the crystal's structure and ground state.", "The crystal's relaxation moved far from the starting structure.", "At its size, the gap in r²SCAN is typically 20 to 40% too narrow, by our tests, and can be under half the real one."]}, "run_times": {"this_property": ["Our DFT code, r²SCAN single point (24 atoms, 18 k-points): 18 s on 4 vCPUs (AMD EPYC).", "Our DFT code, r²SCAN DFPT Γ-point phonons, permittivity and Born charges with their ground state (24 atoms, 36 k-points, further k-points of its own for the field's response): 2.4 min on 16 vCPUs (AMD EPYC)."]}}